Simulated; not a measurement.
{"formula": "FeCrF6", "space_group": "R-3", "property": "lattice thermal conductivity", "of": {"temperature_K": 300}, "method": {"name": "the phonons' Boltzmann equation with three-phonon, four-phonon and isotope scattering but none by spins, and wave-like tunnelling between branches, on forces from r²SCAN+U", "program": "The DFT code, phono3py 4.13 and FourPhonon 1.3, with our own scripts for the force constants", "known_error": "In our test of r²SCAN near 300 K on 44 crystals that are bonded in three dimensions, it lay typically 13% above single crystals' measured values and 50% above polycrystals', and one in ten was off by a factor of 2. None of those was a metal or a magnet, or held hydrogen."}, "notes": ["The conductivity is a mean over directions, for the perfect lattice as it is at 0 K, whether or not that survives to this temperature.", "The force constants were fitted to the forces in 170 randomly displaced supercells, with Born charges found by perturbation theory with PBEsol+U, on the crystal as relaxed in that, with a U of 2.8 eV on Cr and 3.5 eV on Fe.", "The forces are those of the ferrimagnetic state that was calculated, at 0 K. Heat that the spins carry is left out, and so is their scattering of phonons. That scattering would lower the lattice's part, above all where the spins are disordered. In our test at 300 K, MnF₂, MnO and MnTe, and NiO and Fe₂O₃ with a U, came out at 0.7 to 1.4 times their measured conductivities, but Cr₂O₃ at 3.4 times.", "The strongest bonds set the cubic forces' share, which says little of a loosely held atom.", "The carriers' medians are weighted by the heat that each mode carries, and that of the free path needn't be the product of the other two. These medians follow whichever modes still carry the heat, so more scattering can raise them.", "Branches are counted from the lowest at each wavevector.", "The phonons' mesh has 1,089 wavevectors, and a listed mode's share of the heat is that of all its equivalent wavevectors together. The modes nearest Γ also stand for the longer waves that the mesh misses, so their shares, and those of the lowest frequencies, depend on the mesh.", "Tunnelling between branches is in the conductivity, and is left out of the shares of the heat and of the medians.", "The crystal is taken as perfectly ordered, and any mixing of its elements on one kind of site, as in a solid solution, would usually lower the conductivity, and greatly if their masses differ widely.", "The heat capacity and the diffusivity too are the vibrations' alone.", "Wavevectors q are in the reciprocal axes of the conventional cell.", "The remaining notes are on the crystal's structure and ground state.", "In our tests on five chlorides and bromides, the gap in r²SCAN with a U was up to 1.5 eV too narrow. We have tested no fluoride, whose gap may be several eV too narrow.", "r²SCAN+U can choose the wrong magnetic order, or give one to a crystal that really has none."], "structure": {"cell": {"a": 5, "c": 13.369}, "sites": [["Fe", "3a", 0, 0, 0], ["Cr", "3b", 0, 0, 0.5], ["F", "18f", 0.0035, 0.3796, 0.2494]], "relaxed_in": "r²SCAN+U (U = 2.5 eV on Fe and 1 eV on Cr)", "starting_structure": "a calculated one from the Alexandria database"}, "values": {"conductivity_W_per_m_K": 10, "conductivity_by_axis_W_per_m_K": {"a": 8.7, "b": 8.7, "c": 13}, "isotopically_pure_conductivity_W_per_m_K": 10, "conductivity_in_100_nm_grains_W_per_m_K": 7.6, "conductivity_by_axis_within_one_100_nm_grain_W_per_m_K": {"a": 6.7, "b": 6.7, "c": 9.4}, "frequency_below_which_heat_is_carried_in_100_nm_grains_cm-1": {"50%": 95, "90%": 311}, "percent_of_heat_by_the_lowest_three_branches_in_100_nm_grains": 73, "lattice_thermal_diffusivity_mm2_per_s": 3.7, "isochoric_heat_capacity_MJ_per_m3_K": 2.78, "heat_carriers": {"median_free_path_nm": 23, "median_speed_km_per_s": 3.4, "median_lifetime_ps": 6.3, "percent_of_heat_capacity_that_carries_half_the_heat": 2.4}, "frequency_below_which_heat_is_carried_cm-1": {"50%": 81, "90%": 253}, "percent_of_heat_by_frequency_cm-1": {"0 to 50": 27, "50 to 100": 37, "100 to 150": 17, "150 to 200": 6, "200 to 250": 3, "250 to 300": 2, "300 to 350": 3, "over 350": 5}, "percent_of_heat_by_branch": {"1": 35, "2": 30, "3": 15, "4": 1, "5": 2, "6": 2, "7 to 24": 15}, "modes_that_carry_the_most_heat": [{"branch": 2, "at": "q = (1/11, 0, 0)", "equivalent_wavevectors": 6, "frequency_cm-1": 25, "speed_km_per_s": 4.2, "lifetime_ps": 54, "percent_of_heat": 3.8}, {"branch": 1, "at": "q = (1/11, 0, 0)", "equivalent_wavevectors": 6, "frequency_cm-1": 22, "speed_km_per_s": 4.3, "lifetime_ps": 48, "percent_of_heat": 3.4}, {"branch": 2, "at": "q = (0, 1/11, 1/3)", "equivalent_wavevectors": 6, "frequency_cm-1": 34, "speed_km_per_s": 4.0, "lifetime_ps": 48, "percent_of_heat": 3.1}, {"branch": 3, "at": "q = (1/11, 0, 0)", "equivalent_wavevectors": 6, "frequency_cm-1": 36, "speed_km_per_s": 5.9, "lifetime_ps": 19, "percent_of_heat": 2.7}, {"branch": 3, "at": "q = (0, 0, 1/3)", "equivalent_wavevectors": 2, "frequency_cm-1": 46, "speed_km_per_s": 5.4, "lifetime_ps": 26, "percent_of_heat": 1.4}, {"branch": 1, "at": "q = (0, 1/11, 1/3)", "equivalent_wavevectors": 6, "frequency_cm-1": 29, "speed_km_per_s": 3.0, "lifetime_ps": 36, "percent_of_heat": 1.3}, {"branch": 1, "at": "q = (1/11, 0, 1/3)", "equivalent_wavevectors": 6, "frequency_cm-1": 27, "speed_km_per_s": 2.5, "lifetime_ps": 50, "percent_of_heat": 1.3}, {"branch": 3, "at": "q = (1/11, 0, 1/3)", "equivalent_wavevectors": 6, "frequency_cm-1": 57, "speed_km_per_s": 5.1, "lifetime_ps": 11, "percent_of_heat": 1.2}], "heat_capacity_weighted_anharmonic_linewidth_percent_of_frequency": 1.8, "cubic_forces_at_classical_thermal_displacements_percent_of_harmonic": 18, "four_phonon_percent_of_heat_carrying_phonons_scattering": 8, "tunnelling_percent_of_conductivity": 4}, "ground_state": {"method": "r²SCAN+U", "program": "dft", "energy_above_hull_meV_per_atom": 3, "magnetic_order": "ferrimagnetic"}, "notes_on_the_results": {"notes": ["The conductivity would be 9% higher without four-phonon scattering, and 2% lower in the relaxation-time approximation.", "Our own correction for the longest sound waves, which phono3py's mesh samples poorly, gives 9% of the conductivity.", "The grains' walls are taken to scatter every phonon. The conductivity in grains includes 0.39 W/(m K) of tunnelling, which was calculated again with the walls' scattering added to the modes' widths. The values by axis within one grain include tunnelling.", "Tunnelling isn't calculated again for the mean values without four-phonon scattering and with one isotope of each element, but is held at 0.39 W/(m K).", "By the fitted force constants, the lowest optical mode at Γ is 138 cm⁻¹, with 100% of its kinetic energy on F; and the lowest mode of the waves that double the cell, at q = (0, 1/2, 1), is 85 cm⁻¹, with 44% of its kinetic energy on F, 29% on Fe and 27% on Cr. A mode can be low because its atoms are heavy, so these shares needn't show which atom is held most loosely.", "A separate calculation of its harmonic spectrum, by frozen waves, found no imaginary mode at its own wavevectors."]}, "run_times": {"this_property": ["Drawing of randomly displaced supercells: 1 s on 4 vCPUs (AMD EPYC).", "r²SCAN+U single point, 114 runs (spin-polarised): from 8 s (40 atoms, 2×2×2 k-mesh) to 25 s (40 atoms, 16 k-points) on 16 vCPUs, summing to 28 min.", "r²SCAN+U single point, 60 runs (spin-polarised): from 18 s (24 atoms, 9 k-points) to 41 s (40 atoms, 6 k-points) on 4 vCPUs (AMD EPYC), summing to 26 min.", "PBEsol+U single point, 2 runs (8 atoms, spin-polarised): 7 s (98 k-points) and 14 s (432 k-points) on 4 vCPUs (AMD EPYC).", "PBEsol+U relaxation (8 atoms, 98 k-points, spin-polarised, 6 steps): 14 s on 4 vCPUs (AMD EPYC).", "PBEsol+U single point with band energies, 2 runs (8 atoms, 432 k-points, spin-polarised): 15 s (bands at 37 k-points) and 20 s (bands at 92 k-points) on 4 vCPUs (AMD EPYC).", "PBEsol+U DFPT permittivity and Born charges with their ground state (8 atoms, 162 k-points, further k-points of its own for the field's response, spin-polarised): 9 s on 16 vCPUs (AMD EPYC).", "phono3py and FourPhonon, phonon Boltzmann transport with three-phonon scattering and randomly sampled four-phonon processes, after a fit of force constants to given forces (8 atoms, 1,089 three-phonon q-points): 3.0 min on 16 vCPUs (AMD EPYC).", "Together these used 10 vCPU-hours."]}}